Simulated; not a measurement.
{"formula": "Sr2Rh4AgSb3", "space_group": "P-4m2", "property": "Mössbauer parameters", "of": {"nucleus": "121Sb"}, "method": {"name": "r²SCAN", "program": "dft", "known_error": "In our tests its isomer shifts missed 16 measured ones by 0.5 mm/s on average, and its quadrupole couplings missed 83 measured ones of various elements, three of them Sb's, by 10% in the median."}, "notes": ["The parameters are for atoms at rest. Velocities are for the γ ray of 37.13 keV. The coupling is eQVzz, for the ground level's tabulated quadrupole moment Q of −543 mb (Stone, IAEA, INDC(NDS)-0833, 2021). A site's number counts its element's sites in the structure's order.", "The isomer shift is against InSb, from the density at the nucleus by a straight line that is fitted to the measured shifts of 16 sites. In our tests that line put InSb itself at +0.47 mm/s, and not at zero. How well it ranks similar crystals hasn't been tested.", "Spin–orbit coupling is left out, which can move the gradients at and beside Sb. In our tests it moved some heavy elements' by next to nothing, and Bi's in Bi₂Se₃ by over half."], "structure": {"cell": {"a": 4.439, "c": 10.933}, "sites": [["Sr", "2g", 0, 0.5, 0.2572], ["Rh", "1a", 0, 0, 0], ["Rh", "1b", 0.5, 0.5, 0], ["Rh", "2g", 0, 0.5, 0.6351], ["Ag", "1c", 0.5, 0.5, 0.5], ["Sb", "1d", 0, 0, 0.5], ["Sb", "2g", 0, 0.5, 0.8696]], "relaxed_in": "r²SCAN", "starting_structure": "a calculated one from the Alexandria database"}, "values": {"sites": {"Sb1": {"isomer_shift_mm_per_s": 1.27, "quadrupole_coupling_mm_per_s": 4.31, "Vzz_1e21_V_per_m2": -9.82, "asymmetry": 0, "Vzz_axis": "along c"}, "Sb2": {"isomer_shift_mm_per_s": 1.9, "quadrupole_coupling_mm_per_s": 3.83, "Vzz_1e21_V_per_m2": -8.74, "asymmetry": 0.34, "Vzz_axis": "along c (towards a neighbouring Rh)"}}, "mean_isomer_shift_mm_per_s": 1.69}, "ground_state": {"method": "r²SCAN", "program": "dft", "energy_above_hull_meV_per_atom": 7, "magnetic_order": "none"}, "notes_on_the_results": {"notes": ["By Löwdin's projections, Sb1's valence shell holds 1.51 s and 3.48 p electrons, of which the p orbital along the axis of Vzz holds 1.19 electrons, and the two across it 1.14 each on average; Sb2's valence shell holds 1.46 s and 3.39 p electrons, of which the p orbital along the axis of Vzz holds 1.14 electrons, and the two across it 1.12 each on average. These counts move charge from anions to cations, so they compare only between sites with like neighbours, and to about 0.03 electron. In our tests an imbalance of under 0.2 electron followed the gradient poorly. In a few test crystals an s electron was worth about −19 mm/s of shift, and a p electron +1."]}, "run_times": {"this_property": ["r²SCAN single point with electric field gradients (10 atoms, 1,960 k-points): 30 s on 16 vCPUs (AMD EPYC).", "r²SCAN single point with electric field gradients (10 atoms, 800 k-points): 64 s on 4 vCPUs (AMD EPYC).", "r²SCAN single point (10 atoms, 384 k-points): 45 s on 4 vCPUs (AMD EPYC).", "Together these used 15 vCPU-minutes."]}}